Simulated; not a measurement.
{"formula": "CsCoScSe3", "space_group": "Cmcm", "property": "electric field gradients and quadrupole couplings", "method": {"name": "r²SCAN+rVV10", "program": "dft", "known_error": "In our tests on 74 crystals, none a known magnet or with a U, 83 quadrupole couplings lay typically 10% from the measured ones, but small ones can be far off, and in four salts with nearly degenerate d orbitals Fe's Mössbauer splittings were mostly 1.6 to 3 times too large."}, "notes": ["The gradients are for atoms at rest. Vzz is the tensor's principal value of largest size. A coupling is the size of eQVzz/h, for the isotope's tabulated quadrupole moment Q (Stone, IAEA, INDC(NDS)-0833, 2021). A site's number counts its element's sites in the structure's order.", "The gradients are those of the magnetic state, whose order, uneven filling of the orbitals or slight distortion can give a site a gradient or an asymmetry that the structure's symmetry forbids. Where it makes a site's atoms differ, the largest is given. An NQR line leaves out the hyperfine field of that order, which would split it.", "The remaining notes are on the crystal's structure and ground state.", "r²SCAN's large moments can open a gap in a chalcogenide or pnictide of Fe, Co or Ni that is really a metal, as FeSe is, though a real gap may also be over twice as wide.", "r²SCAN+rVV10 can choose the wrong magnetic order, or give one to a crystal that really has none."], "values": {"sites": {"Cs": {"Vzz_1e21_V_per_m2": 7.72, "asymmetry": 0.53, "isotope": "133Cs", "quadrupole_coupling_size_MHz": 0.64, "highest_NQR_line_MHz": 0.133}, "Co": {"Vzz_1e21_V_per_m2": -0.82, "asymmetry": 0.71, "isotope": "59Co", "quadrupole_coupling_size_MHz": 8.37, "highest_NQR_line_MHz": 1.7}, "Sc": {"Vzz_1e21_V_per_m2": 1.64, "asymmetry": 0.1, "Vzz_axis": "towards a neighbouring Se", "isotope": "45Sc", "quadrupole_coupling_size_MHz": 8.74, "highest_NQR_line_MHz": 1.87}, "Se1": {"Vzz_1e21_V_per_m2": 6.66, "asymmetry": 0.05}, "Se2": {"Vzz_1e21_V_per_m2": 7.76, "asymmetry": 0.01}}}, "structure": {"cell": {"a": 3.94, "b": 15.848, "c": 10.371}, "sites": [["Cs", "4c", 0, 0.2578, 0.25], ["Co", "4c", 0, 0.5351, 0.25], ["Sc", "4a", 0, 0, 0], ["Se", "4c", 0, 0.9464, 0.25], ["Se", "8f", 0, 0.3866, 0.5539]], "relaxed_in": "r²SCAN+rVV10", "starting_structure": "a calculated one, made by putting other elements into a structure from the Materials Project or the Crystallography Open Database and relaxing it with the learned potential PET-OMat"}, "ground_state": {"method": "r²SCAN+rVV10", "program": "dft", "energy_above_hull_meV_per_atom": 0, "magnetic_order": "antiferromagnetic"}, "notes_on_the_results": {"notes": ["Among the atoms of Sc, Vzz lies along 2 different directions."]}, "run_times": {"this_property": ["r²SCAN+rVV10 single point with electric field gradients (24 atoms, 60 k-points, spin-polarised): 79 s on 16 vCPUs (AMD EPYC)."]}}